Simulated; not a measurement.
{"formula": "Ga2S3", "space_group": "C2/m", "property": "electric field gradients and quadrupole couplings", "method": {"name": "r²SCAN+rVV10", "program": "dft", "known_error": "In our tests on 74 crystals, 83 quadrupole couplings of various elements lay typically 10% from the measured ones, and within 25% four times in five, though small ones can be far off."}, "notes": ["The gradients are for atoms at rest. Vzz is the tensor's principal value of largest size. A coupling is the size of eQVzz/h, for the isotope's tabulated quadrupole moment Q (Stone, IAEA, INDC(NDS)-0833, 2021). A site's number counts its element's sites in the structure's order.", "The remaining notes are on the crystal's structure and ground state.", "The gap in r²SCAN+rVV10 is typically 20 to 30% too narrow, by our tests."], "caution": "The crystal's structure or ground state is in some doubt; see the notes after the results.", "values": {"sites": {"Ga1": {"Vzz_1e21_V_per_m2": -6.1, "asymmetry": 0.03, "Vzz_axis": "towards a neighbouring S", "isotope": "69Ga", "quadrupole_coupling_size_MHz": 25.2, "highest_NQR_line_MHz": 12.6}, "Ga2": {"Vzz_1e21_V_per_m2": -6.84, "asymmetry": 0.49, "Vzz_axis": "towards a neighbouring S", "isotope": "69Ga", "quadrupole_coupling_size_MHz": 28.3, "highest_NQR_line_MHz": 14.7}, "S1": {"Vzz_1e21_V_per_m2": -9.49, "asymmetry": 0.04, "isotope": "33S", "quadrupole_coupling_size_MHz": 15.9, "highest_NQR_line_MHz": 7.97}, "S2": {"Vzz_1e21_V_per_m2": -15.2, "asymmetry": 0.53, "isotope": "33S", "quadrupole_coupling_size_MHz": 25.5, "highest_NQR_line_MHz": 13.3}, "S3": {"Vzz_1e21_V_per_m2": -15.5, "asymmetry": 0.09, "isotope": "33S", "quadrupole_coupling_size_MHz": 26.0, "highest_NQR_line_MHz": 13.0}}}, "structure": {"cell": {"a": 13.397, "b": 3.691, "c": 9.17, "beta": 97.53}, "sites": [["Ga", "4i", 0.1108, 0, 0.3292], ["Ga", "4i", 0.3609, 0, 0.2702], ["S", "4i", 0.0508, 0, 0.7975], ["S", "4i", 0.2067, 0, 0.1516], ["S", "4i", 0.3648, 0, 0.5232]], "relaxed_in": "r²SCAN+rVV10", "starting_structure": "a calculated one from the Alexandria database"}, "ground_state": {"method": "r²SCAN+rVV10", "program": "dft", "energy_above_hull_meV_per_atom": 53, "magnetic_order": "none"}, "notes_on_the_results": {"notes": ["By Löwdin's projections, Ga1's p orbital along the axis of Vzz holds 0.59 electrons, and the two across it 0.54 each on average; Ga2's p orbital along the axis of Vzz holds 0.58 electrons, and the two across it 0.53 each on average. These counts move charge from anions to cations, so they compare only between sites with like neighbours, and to about 0.03 electron. In our tests an imbalance of under 0.2 electron followed the gradient poorly.", "The remaining notes are on the crystal's structure and ground state.", "The crystal lies 53 meV per atom above another structure of this formula, a measured one (COD 8101056) in space group Cc."]}, "run_times": {"this_property": ["r²SCAN+rVV10 single point with electric field gradients (10 atoms, 180 k-points): 6 s on 16 vCPUs (AMD EPYC).", "r²SCAN+rVV10 single point (10 atoms, 180 k-points): 9 s on 16 vCPUs (AMD EPYC).", "Together these used 4.0 vCPU-minutes."]}}